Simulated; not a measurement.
{"formula": "OsTe2", "space_group": "Pnnm", "property": "point defect", "of": {"defect": "interstitial H"}, "method": {"name": "HSE06 supercell at one k-point, with the atoms held where r²SCAN left them after a search in PBEsol, and corrected for its size", "program": "VASP 6.6.1, with our DFT code for the band gap and the permittivities, and pydefect 0.10.1 for the correction", "known_error": "Hydrogen's levels were 0.09 eV from measured ones on average in eight semiconductors."}, "notes": ["Charges from +1 to −1 were calculated, in a supercell of 48 atoms whose images lie 10.6 Å apart. There, at one mean-value k-point, away from Γ, VASP relaxed twelve defect structures with PBEsol, and then, with r²SCAN, the best at each charge that the defect held. A relaxation stops, often at its first step in the second functional, once it is predicted to gain under 4 meV more in the first or 8 meV in the second, and that gain is counted. One that runs out of steps may have up to 50 meV left. The size correction (after Kumagai and Oba) uses a static permittivity of 18 to 27 by axis.", "Only the nearest neighbours are listed, so longer bonds may be left out."], "caution": "Some of these results are doubtful; see the notes after them.", "values": {"host_band_gap_eV": 1.12, "stable_charges": [1, -1], "further_charges_may_be_stable": true, "transition_levels": [{"charges": "+1/-1", "above_valence_band_eV": 1.11, "below_conduction_band_eV": 0.02}]}, "structure": {"cell": {"a": 5.32, "b": 6.436, "c": 4.072}, "sites": [["Os", "2a", 0, 0, 0], ["Te", "4g", 0.2224, 0.367, 0]], "relaxed_in": "r²SCAN", "starting_structure": "a calculated one from the Materials Cloud three-dimensional crystals database, as copied in the data set Massive Atomic Diversity"}, "ground_state": {"method": "r²SCAN", "program": "our DFT code", "energy_above_hull_meV_per_atom": 0, "magnetic_order": "none"}, "notes_on_the_results": {"notes": ["VASP then ran HSE06 on three of the defect's structures and on the perfect cell, with the atoms held. Those are the states that were stable in r²SCAN or might become so, and the hybrid hasn't tested any other charge. The valence-band top is the perfect cell's highest level, moved by r²SCAN's step from its k-point to the true top, and the gap of 1.1 eV is HSE06's by our DFT code. These values leave out spin–orbit coupling, which narrows the ground state's gap by 0.03 eV.", "As the Fermi level rises through the gap, the defect's charge goes from +1 to −1. (+1/−1) lies 1.11 eV above the valence-band top and 0.02 eV below the conduction-band bottom. It takes more than one electron at once, but there the charge 0 lies 0.01 eV higher by a hydrogen-like estimate, so near that a negative U isn't shown.", "Counting from the valence-band top, the study from r²SCAN's energies, in the same gap, has (+1/0) shallow, about 0.011 eV from the conduction-band bottom by a hydrogen-like model.", "At a charge of +1, it has 1 Os at 1.61 Å. At a charge of −1, it has 1 Te at 1.73 Å.", "In HSE06 some of the charge is in a band at a charge of 0, so that state is left out.", "A charge of 0 came out stable in r²SCAN, and here its energy is only an estimate, so the level that skips it may be false.", "The level (+1/−1) lies so near the conduction-band bottom that the charge −1 may not be stable.", "The remaining notes are on the crystal's structure and ground state.", "Without spin–orbit coupling, a narrow gap in r²SCAN of a compound of Sb, Te, Hg or Tl can be too wide as well as too narrow."]}, "run_times": {"this_property": ["Our DFT code, r²SCAN single point (6 atoms, 72 k-points): 5 s on 4 vCPUs (AMD EPYC).", "Our DFT code, HSE06 single point with band energies (6 atoms, 128 k-points, bands at 6 k-points): 76 s on 16 vCPUs (Intel Xeon).", "Our DFT code, HSE06 single point (6 atoms, 128 k-points): 75 s on 16 vCPUs (Intel Xeon).", "Our DFT code, r²SCAN single point with band energies (6 atoms, 180 k-points, bands at 4 k-points): 7 s on 4 vCPUs (AMD EPYC).", "Our DFT code, r²SCAN DFPT Γ-point phonons, permittivity and Born charges with their ground state (6 atoms, 160 k-points, further k-points of its own for the field's response): 35 s on 16 vCPUs (AMD EPYC).", "pydefect, finite-size charge corrections, 14 runs: 2 to 4 s each on 4 vCPUs, summing to 40 s.", "Its runs, timed or not, include those on the perfect crystal, and the semilocal search for the defect's structures."]}}